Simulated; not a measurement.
{"formula": "Ge(SeO3)2", "space_group": "Pa-3", "property": "point defect", "of": {"defect": "interstitial O"}, "method": {"name": "HSE06 supercell at one k-point, with the atoms held where r²SCAN left them after a search in PBEsol, and corrected for its size, with a higher spin's energy counted from its closed shell's by a second code", "program": "VASP 6.6.1, with our DFT code for the band gap and the permittivities, our DFT code for the energy of a higher spin against its closed shell, and pydefect 0.10.1 for the correction", "known_error": "This sort of defect wasn't checked systematically, but donors' levels deeper than 0.1 eV were 0.3 eV from measured ones on average, and anion vacancies' 0.5 eV. None of those checks against measurement had a state whose energy was counted from its closed shell's by a second code, as one is here."}, "notes": ["The remaining notes are on the crystal's structure and ground state.", "The gap in r²SCAN is typically 20 to 30% too narrow, by our tests."], "caution": "Some of these results are doubtful; see the notes after them.", "values": {"host_band_gap_eV": 5.09, "stable_charges": [2, 1, 0, -2], "transition_levels": [{"charges": "+2/+1", "above_valence_band_eV": 0.56, "below_conduction_band_eV": 4.53}, {"charges": "+1/0", "above_valence_band_eV": 1.4, "below_conduction_band_eV": 3.69}, {"charges": "0/-2", "above_valence_band_eV": 3.7, "below_conduction_band_eV": 1.39}]}, "structure": {"cell": {"a": 7.799}, "sites": [["Ge", "4a", 0, 0, 0], ["Se", "8c", 0.3297, 0.3297, 0.3297], ["O", "24d", 0.0279, 0.7384, 0.4699]], "relaxed_in": "r²SCAN", "starting_structure": "a calculated one from the Materials Project"}, "ground_state": {"method": "r²SCAN", "program": "our DFT code", "energy_above_hull_meV_per_atom": 5, "magnetic_order": "none"}, "notes_on_the_results": {"notes": ["Charges from +2 to −2 were calculated, in a supercell of 72 atoms whose images lie 11.0 Å apart. There, at one mean-value k-point, away from Γ, VASP relaxed 16 defect structures with PBEsol, and then, with r²SCAN, the best at each charge that the defect held. A relaxation stops, often at its first step in the second functional, once it is predicted to gain under 4 meV more in the first or 8 meV in the second, and that gain is counted. One that runs out of steps may have up to 50 meV left. The size correction (after Kumagai and Oba) uses a static permittivity of 7.7.", "VASP then ran HSE06 on five of the defect's structures and on the perfect cell, with the atoms held. Those are the states that were stable in r²SCAN or might become so, and the hybrid hasn't tested any other charge. The valence-band top is the perfect cell's highest level, moved by r²SCAN's step from its k-point to the true top, and the gap of 5.1 eV is HSE06's by our DFT code.", "As the Fermi level rises through the gap, the defect's charge goes from +2 to +1, then 0, then −2. (+2/+1) lies 0.56 eV above the valence-band top and 4.53 eV below the conduction-band bottom. (+1/0) lies 1.40 eV above the valence-band top and 3.69 eV below the conduction-band bottom. (0/−2) lies 3.70 eV above the valence-band top and 1.39 eV below the conduction-band bottom. It takes more than one electron at once (negative U), and there the charge −1 lies 0.22 eV higher.", "At a charge of −2, it has 1 Se at 1.67 Å, and 3 O atoms have moved 0.7 to 0.9 Å away from it. At a charge of 0, it has 1 O at 1.43 Å, and 2 O atoms have moved 0.6 to 0.7 Å away from it. At a charge of +1, with one unpaired electron and 91% of the atoms' spin on two O, it has 1 O at 1.29 Å. At a charge of +2, with two unpaired electrons and 89% of the atoms' spin on two O, it has 1 O at 1.23 Å, and one Se atom has moved 0.8 Å away from it.", "Where a closed shell's last filled and first empty orbitals lay close in energy and were at least partly localised, our DFT code relaxed it in r²SCAN both without spin and as a triplet. For the charge of +2, where they lay 0.59 eV apart, the triplet was then relaxed in VASP too, and there it lies 0.19 eV lower than the closed shell, and so takes its place. Our DFT code then ran HSE06 on both spins, each held at its own structure in r²SCAN. The higher spin's energy is VASP's for the closed shell plus our DFT code's difference, and its atoms' spins are our DFT code's, by Hirshfeld's partition. In HSE06 the triplet at +2 is 0.66 eV lower than the closed shell, and takes its place. No state with opposed spins and no net moment was sought.", "At a charge of +2, HSE06 leaves a force of 2.3 eV/Å, net of any in the perfect cell, on an atom, so that state might gain up to some tenths of an eV by relaxing.", "Each charge's spin was chosen at a k-point that splits degenerate levels, and in PBEsol unless another came close there or a triplet was run as above, so a higher one may be the true one. Only its likeliest places were calculated, so a lower one may have been missed. Only the nearest neighbours are listed, so longer bonds may be left out.", "In the study in r²SCAN, the last hole at a charge of +2 is bound hardly more deeply, if at all, than one that traps itself in the perfect crystal, which gains 0.43 eV with its self-interaction avoided. So it may belong or pass to the host, and that charge may not be stable. HSE06 often makes so wide a gap too narrow, by a few tenths of an eV or, in the widest, by over 2 eV, so levels may lie further from one edge or both than is given, and one just inside the true gap may be missed.", "The remaining notes are on the crystal's structure and ground state.", "The crystal lies 5 meV per atom above another structure of this formula, one from the Materials Project in space group P2_1/c."]}, "run_times": {"this_property": ["Our DFT code, r²SCAN single point (36 atoms, 3×3×3 k-mesh): 11 s on 4 vCPUs (AMD EPYC).", "Our DFT code, HSE06 single point with band energies (36 atoms, 3×3×3 k-mesh, bands at 1 k-point): 56 s on 16 vCPUs (AMD EPYC).", "Our DFT code, r²SCAN single point with band energies (36 atoms, 54 k-points, bands at 4 k-points): 21 s on 4 vCPUs (AMD EPYC).", "Our DFT code, r²SCAN DFPT Γ-point phonons, permittivity and Born charges with their ground state (36 atoms, 3×3×3 k-mesh, further k-points of its own for the field's response): 76 s on 16 vCPUs (AMD EPYC).", "pydefect, finite-size charge corrections, 22 runs: 2 to 4 s each on 4 vCPUs, summing to 53 s.", "Our DFT code, r²SCAN relaxation of a supercell's atoms, to compare its spins, 2 runs (73 atoms, 1 k-point): 1.9 min (5 steps) and 6.3 min (spin-polarised, 9 steps) on 4 vCPUs (Intel Xeon).", "Our DFT code, HSE06 single point of a supercell, to compare its spins, 2 runs (73 atoms, 1 k-point): 4.7 min and 8.2 min (spin-polarised) on 4 vCPUs (Intel Xeon).", "Its runs, timed or not, include those on the perfect crystal, and the semilocal search for the defect's structures."]}}